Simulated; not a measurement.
{"formula": "HfTiMnCo", "space_group": "P4mm", "property": "magnetic moments under pressure", "method": {"name": "r²SCAN, from cells of slightly less and more volume with the shape and atoms relaxed, at 0 K", "program": "dft", "known_error": "In our tests of r²SCAN on three strongly magnetic metals, the net moment's fall with pressure was within 12% of the measured one in two of them, but three times too small in YFe₂, and in 29 crystals whose d ln m/d ln V was 1 or more, another meta-GGA found no magnetic order in half, and typically differed by a factor of two in the rest."}, "notes": ["The values leave out spin–orbit coupling.", "The remaining notes are on the crystal's structure and ground state.", "r²SCAN puts the magnetic metals Cr, Fe and Co too low in energy beside many of their compounds, so one that has been made can seem unstable, most of all where that element is among its competing phases.", "r²SCAN can give a metal moments that are too large, or that the real one lacks, and can choose the wrong order."], "values": {"log_moment_slope_with_log_volume": 2.92, "hydrostatic_bulk_modulus_GPa": 167}, "structure": {"cell": {"a": 3.07, "c": 6.083}, "sites": [["Hf", "1a", 0, 0, 0], ["Ti", "1a", 0, 0, 0.488], ["Mn", "1b", 0.5, 0.5, 0.2607], ["Co", "1b", 0.5, 0.5, 0.7347]], "relaxed_in": "r²SCAN", "starting_structure": "a calculated one from the Alexandria database"}, "ground_state": {"method": "r²SCAN", "program": "dft", "energy_above_hull_meV_per_atom": 61, "magnetic_order": "antiferromagnetic"}, "notes_on_the_results": {"notes": ["With 2% less and more volume (steps of 0.02 in ln V), and the shape and atoms relaxed, in the same magnetic order, the pressure changes by +3.48 and −3.20 GPa, which is a bulk modulus of 167 GPa. Each 1% of volume changes a by 0.33% and c by 0.34%.", "The integral of the spin density's size, which is 0.47 μB per atom, changes by −5.71% when squeezed and by +5.97% when stretched, so d ln m/d ln V is 2.92."]}, "run_times": {"this_property": ["r²SCAN relaxation in a fixed cell, 5 runs (8 atoms, 768 k-points, spin-polarised): from 16 s (2 steps) to 28 s (4 steps) on 16 vCPUs (AMD EPYC), summing to 1.9 min."]}}